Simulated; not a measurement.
{"formula": "MgTi5Co4", "space_group": "P4/mmm", "property": "electric field gradients and quadrupole couplings", "method": {"name": "r²SCAN", "program": "dft", "known_error": "In our tests on 74 crystals, none a known magnet or with a U, 83 quadrupole couplings lay typically 10% from the measured ones, but small ones can be far off, and in four salts with nearly degenerate d orbitals Fe's Mössbauer splittings were mostly 1.6 to 3 times too large."}, "notes": ["The gradients are for atoms at rest. Vzz is the tensor's principal value of largest size. A coupling is the size of eQVzz/h, for the isotope's tabulated quadrupole moment Q (Stone, IAEA, INDC(NDS)-0833, 2021). A site's number counts its element's sites in the structure's order.", "The gradients are those of the magnetic state, whose order, uneven filling of the orbitals or slight distortion can give a site a gradient or an asymmetry that the structure's symmetry forbids. Where it makes a site's atoms differ, the largest is given. An NQR line leaves out the hyperfine field of that order, which would split it.", "The remaining notes are on the crystal's structure and ground state.", "r²SCAN puts the magnetic metals Cr, Fe and Co too low in energy beside many of their compounds, so one that has been made can seem unstable, most of all where that element is among its competing phases.", "r²SCAN can give a metal moments that are too large, or that the real one lacks, and can choose the wrong order."], "caution": "Some of these results are doubtful; see the notes after them.", "values": {"sites": {"Mg": {"Vzz_1e21_V_per_m2": -0.28, "asymmetry": 0.0, "isotope": "25Mg", "quadrupole_coupling_size_MHz": 1.35, "highest_NQR_line_MHz": 0.405}, "Ti1": {"Vzz_1e21_V_per_m2": 0.27, "asymmetry": 0.0, "isotope": "49Ti", "quadrupole_coupling_size_MHz": 1.61, "highest_NQR_line_MHz": 0.345}, "Ti2": {"Vzz_1e21_V_per_m2": 2.39, "asymmetry": 0.0, "isotope": "49Ti", "quadrupole_coupling_size_MHz": 14.2, "highest_NQR_line_MHz": 3.05}, "Ti3": {"Vzz_1e21_V_per_m2": -0.03}, "Co1": {"Vzz_1e21_V_per_m2": 0.45, "asymmetry": 0.0, "Vzz_axis": "along c", "isotope": "59Co", "quadrupole_coupling_size_MHz": 4.58, "highest_NQR_line_MHz": 0.981}, "Co2": {"Vzz_1e21_V_per_m2": -0.09, "asymmetry": 0.0, "Vzz_axis": "along c", "isotope": "59Co", "quadrupole_coupling_size_MHz": 0.961, "highest_NQR_line_MHz": 0.206}}}, "structure": {"cell": {"a": 2.98, "c": 16.439}, "sites": [["Mg", "1a", 0, 0, 0], ["Ti", "1d", 0.5, 0.5, 0.5], ["Ti", "2h", 0.5, 0.5, 0.1358], ["Ti", "2h", 0.5, 0.5, 0.318], ["Co", "2g", 0, 0, 0.2291], ["Co", "2g", 0, 0, 0.4092]], "relaxed_in": "r²SCAN", "starting_structure": "a calculated one from the Alexandria database"}, "ground_state": {"method": "r²SCAN", "program": "dft", "energy_above_hull_meV_per_atom": 56, "magnetic_order": "antiferromagnetic", "kind_of_order_is_decided_in_this_method": false}, "notes_on_the_results": {"notes": ["At Co2, a coarser mesh of k-points changes the gradient by 35%.", "By Löwdin's projections, Co1's d orbitals hold 7.80 electrons, and dxy + dx²−y² − (dxz + dyz)/2 − dz² is −0.01, with z along the axis of Vzz; Co2's d orbitals hold 7.79 electrons, and dxy + dx²−y² − (dxz + dyz)/2 − dz² is 0.00, with z along the axis of Vzz. These counts move charge from anions to cations, so they compare only between sites with like neighbours, and to about 0.03 electron. A positive imbalance makes Vzz more positive, but uneven p orbitals, which aren't counted, often outweigh it.", "At Mg, Ti1, Ti2 and Ti3, a coarser mesh of k-points may change the gradient by up to a quarter, or by 0.04 × 10²¹ V/m² where it is small.", "At Ti3 the asymmetry comes out as 0.00, and 49Ti's coupling and highest NQR line as 0.176 and 0.038 MHz. Only Vzz is given as a value, and it shows only that the gradient is near zero, since in a metal so small a one may be mostly the k-mesh's noise.", "The remaining notes are on the crystal's structure and ground state.", "The magnetic order is undecided, since the lowest states are too close to rank with confidence."]}, "run_times": {"this_property": ["r²SCAN single point with electric field gradients, 2 runs (20 atoms, spin-polarised): 22 s (288 k-points) and 44 s (648 k-points) on 16 vCPUs (AMD EPYC).", "r²SCAN single point (20 atoms, 288 k-points, spin-polarised): 77 s on 16 vCPUs (Intel Xeon).", "Together these used 38 vCPU-minutes."]}}